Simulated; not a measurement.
{"material": "amorphous Si₄₆Sn₁₅Te₃₉", "nominal_atomic_percent": {"Si": 46.0, "Sn": 15.0, "Te": 39.0}, "how_its_cells_were_made": "A learned potential (a NEP) cooled 6 melts of about 100 atoms (starting temperature 1200 K) at 0.7 K/ps, under 0.3 GPa, and another, PET-MAD, annealed them. VASP, in r²SCAN+rVV10 without spin, then relaxed each glass's atoms and volume at 0 K. The melts were cooled under a load, which was chosen to bring six trial glasses near their measured densities. So fast a quench leaves more disorder than a real glass has, and the composition may really crystallise or unmix.", "cells": 6, "density": {"method": "The volume that VASP's r²SCAN+rVV10 gave after the learned potential's quench.", "known_error": "It was about 4% under the measured density in 32 chalcogenide glasses and films.", "g_per_cm3": 4.56}, "thermal_conductivity": {"method": "Calculated by the harmonic theory of Allen and Feldman, in r²SCAN+rVV10 without spin, by our plane-wave PAW DFT code. That relaxed each cell's atoms again at its volume, to 0.003 eV/Å, and found its force constants by perturbation theory, at 300 eV and Γ. They were interpolated to 4×4×4 wavevectors, with the long-ranged forces of the Born charges. Those forces are left out in cells 1, 4 and 6, where the filled and empty levels at that k-point, which may be a defect's, lie within 0.5 eV, and the levels there are smeared by 0.05 eV. A mode's diffusivity sums its couplings to the others by the heat flux, and we gave that sum's delta function a Gaussian's standard deviation of 0.42 to 0.45 meV, which is four spacings of the lower half of the modes. The modes have Bose–Einstein statistics, and the structure is frozen at every temperature. Anharmonicity, the long free paths of sound waves, any electrons' heat and a film's interfaces are left out.", "known_error": "It usually reads low, and it failed its check on changes. For about 35 chalcogenide glasses and films at room temperature, it gave a median of about 0.75 of the measured value, and 0.6 to 1.15 for eight in ten. Most bulk selenides read about 0.7, as did Ge₂Sb₂Te₅, the best-measured film, while one laboratory's films and two Te-rich glasses mostly read high. It followed the changes among bulk Ge–Ga–Se glasses, but among like tellurides it did worse than assuming none. Other temperatures are unchecked, and many such glasses soften or crystallise below 600 K.", "numerical_tests": "In tests on about ten chalcogenide cells, another k-point moved the value at 300 K by up to 4%, and the recommended 500 eV by about 1% at most. Leaving out the Born charges' forces lowered it by 2 to 6%. VASP's force constants, with our own sum, gave 7% more in one cell. Twice the atoms moved GeSe₂'s by −1 ± 3%.", "cautions": ["Some of these results are doubtful; see the notes after them."], "at_300_k_w_per_m_k": 0.16, "its_standard_error_over_the_cells": 0.003, "by_cell_at_300_k_w_per_m_k": {"1": 0.169, "2": 0.163, "3": 0.154, "4": 0.151, "5": 0.158, "6": 0.167}, "thermal_diffusivity_at_300_k_mm2_per_s": 0.126, "by_temperature_w_per_m_k": {"100 K": 0.137, "150 K": 0.149, "200 K": 0.155, "250 K": 0.158, "300 K": 0.16, "400 K": 0.163, "500 K": 0.164, "600 K": 0.164}, "notes_on_the_results": {"cautions": ["In cells 4 and 6, some interpolated modes away from Γ are imaginary, and are left out."]}}, "minimum_thermal_conductivity": {"method": "Cahill and Pohl's formula, for comparison, with the speeds of sound from Voigt's averages of VASP's r²SCAN+rVV10 elastic constants. For those a learned potential proposed how the ions follow a strain.", "known_error": "It reads high. For about 35 chalcogenides, the value at 300 K was a median 1.3 times the measured one, and 1.1 to 2.1 for eight in ten. Such cells' Young's moduli average about 14% under the measured ones, so the speeds are probably a little low.", "longitudinal_and_transverse_speeds_km_per_s": [3.16, 1.77], "at_300_k_w_per_m_k": 0.38, "at_high_temperature_w_per_m_k": 0.39}, "thermodynamics": {"method": "Our harmonic sums over the same r²SCAN+rVV10 modes of our DFT code, at constant volume.", "known_error": "They weren't checked against measurements. They leave out anharmonicity, expansion, the glass transition and the configurational entropy.", "heat_capacity_j_per_g_k": {"100 K": 0.187, "150 K": 0.228, "200 K": 0.253, "250 K": 0.27, "300 K": 0.28, "400 K": 0.292, "500 K": 0.298, "600 K": 0.301}, "vibrational_entropy_at_300_k_j_per_k_and_mole_of_atoms": 36.7, "zero_point_energy_mev_per_atom": 35.9}, "vibrations": {"method": "Our sums over the same harmonic r²SCAN+rVV10 modes and Allen–Feldman diffusivities of our DFT code, with the cells pooled. A participation ratio is 1 where all atoms share a mode's energy equally.", "known_error": "They weren't checked against measurements. In four cells of various glasses, VASP's wavenumbers agreed within about 5 cm⁻¹ (root mean square). So small a cell describes the lowest band poorly, and overstates a localised mode's participation ratio.", "columns": ["per cent of the modes", "their mean diffusivity in mm²/s", "per cent of the conductivity at 300 K", "their mean participation ratio at Γ", "per cent of the infrared intensity at Γ, by the Born charges of cells 2, 3 and 5"], "by_wavenumber_per_cm": {"0 to 50": [13.5, 0.301, 35.6, 0.25, 4.0], "50 to 100": [25.6, 0.169, 37.7, 0.3, 15.1], "100 to 150": [16.6, 0.079, 11.2, 0.21, 20.2], "150 to 200": [7.2, 0.094, 5.7, 0.26, 6.4], "200 to 250": [4.4, 0.075, 2.6, 0.24, 7.3], "250 to 300": [5.3, 0.041, 1.7, 0.18, 8.8], "300 to 350": [7.0, 0.032, 1.6, 0.1, 17.4], "350 to 400": [5.1, 0.036, 1.3, 0.12, 10.4], "400 to 450": [6.6, 0.039, 1.6, 0.15, 5.7], "450 to 500": [7.2, 0.024, 1.0, 0.13, 4.0], "500 to 550": [1.4, 0.003, 0.0, 0.05, 0.7]}}, "dielectric_response": {"method": "Perturbation theory in r²SCAN+rVV10 by our DFT code, on one shifted k-point, with the ions' part from the harmonic modes at Γ. One soft mode can dominate that part in a cell, so these are medians over cells 2, 3 and 5.", "known_error": "These weren't checked against measurements, and defect levels in a quenched cell's gap can inflate them. In 99 chalcogenide cells the electronic constant was a median 6% above that of a method in VASP, and the static one 9%. In cells 2, 3 and 5, the program warned that the k-points may be too few for this response.", "electronic_dielectric_constant": 14.4, "static_dielectric_constant": 21.9, "mean_born_charges_e": {"Si": 0.67, "Sn": 2.74, "Te": -1.85}}, "run_times": ["r²SCAN+rVV10 relaxation, perturbation theory and Allen–Feldman sums in our DFT code, 3 runs (100 atoms): 625 to 661 s each on 16 vCPUs (AMD EPYC).", "r²SCAN+rVV10 relaxation, perturbation theory with a field and Allen–Feldman sums in our DFT code, 3 runs (100 atoms): 652 to 808 s each on 16 vCPUs (AMD EPYC)."]}